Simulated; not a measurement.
{"formula": "SrMn(CO3)2", "space_group": "R-3", "property": "dielectric response", "method": {"name": "r²SCAN+U (U = 1.7 eV on Mn) finite displacements for the vibrations and the Born charges, by forces and Berry phases, and HSE06 perturbation theory for the electronic permittivity, at 0 K, in its magnetic order and averaged over that order's domains", "program": "dft", "known_error": "In our tests of this method on magnetic insulators in which HSE06 gave a value, most of them with a U, the electronic permittivity was typically 5% from the measured one (12 crystals, whose mean errors reached 10%), and the static one typically 7% (15, many measured at room temperature, whose mean errors reached 21%)."}, "notes": ["Perturbation theory here doesn't take r²SCAN with spin, so the electronic permittivity is HSE06's, on the same structure.", "The indices and the reflectance, at normal incidence, hold well below the gap and above the vibrations, and the polarisability is by Clausius and Mossotti's relation. A single permittivity is a mean over directions, and the single index and the reflectance follow from the mean electronic permittivity. The principal indices are listed lowest first, and the birefringence is their spread.", "Tensors have x along a and y in the plane of a and b, and a Born tensor is that of the atom at its site's listed position, with a row for each direction of the field.", "The listed frequencies are harmonic, at Γ and transverse, with each degenerate set given once. Stability away from Γ wasn't calculated.", "The remaining notes are on the crystal's structure and ground state.", "In our tests on oxides of divalent Mn or Ni, the gap in r²SCAN with a U was mostly too narrow, by up to 1.8 eV.", "r²SCAN+U can choose the wrong magnetic order, or give one to a crystal that really has none."], "values": {"static_permittivity": 11.3, "electronic_permittivity": 2.73, "ionic_permittivity": 8.56, "refractive_index": 1.65, "principal_refractive_indices": [1.528, 1.713, 1.713], "birefringence": 0.186, "reflectance_below_the_gap": 0.061, "electronic_polarisability_Å3_per_formula_unit": 10.6, "static_permittivity_tensor": [[10.3, 0, 0], [0, 10.3, 0], [0, 0, 13.3]], "electronic_permittivity_tensor": [[2.94, 0, 0], [0, 2.94, 0], [0, 0, 2.33]], "born_charges_e": [{"site": "Sr", "mean": 2.53, "tensor": [[2.5, 0.13, 0], [-0.13, 2.5, 0], [0, 0, 2.6]]}, {"site": "Mn", "mean": 2.48, "tensor": [[2.59, -0.2, 0], [0.2, 2.59, 0], [0, 0, 2.26]]}, {"site": "C", "mean": 2.29, "tensor": [[3.32, 0.12, 0], [-0.12, 3.32, 0], [0, 0, 0.24]]}, {"site": "O", "mean": -1.6, "tensor": [[-1.42, 0.44, 0.18], [0.5, -2.5, 0.14], [0.18, 0.09, -0.89]]}], "infrared_active_frequencies_cm-1": [65, 94, 176, 218, 270, 281, 706, 852, 1093, 1410], "permittivity_that_each_adds": [3.17, 2.38, 0.89, 0.01, 1.2, 0.46, 0.01, 0.02, 0.0, 0.43], "other_optical_frequencies_cm-1": [144, 162, 271, 328, 705, 858, 1094, 1430], "highest_polar_longitudinal_frequency_cm-1": 1561}, "structure": {"cell": {"a": 4.991, "c": 16.884}, "sites": [["Sr", "3a", 0, 0, 0], ["Mn", "3b", 0, 0, 0.5], ["C", "6c", 0, 0, 0.2423], ["O", "18f", 0.0448, 0.2771, 0.2436]], "relaxed_in": "r²SCAN+U (U = 1.7 eV on Mn)", "starting_structure": "a calculated one from the Alexandria database"}, "ground_state": {"method": "r²SCAN+U", "program": "dft", "energy_above_hull_meV_per_atom": 19, "magnetic_order": "antiferromagnetic"}, "notes_on_the_results": {"notes": ["Of the 8.56 that the ions add to the mean permittivity, 3.17 comes from the vibration at 65 cm⁻¹ (kinetic energy 71% O and 23% Sr), 2.38 from that at 94 cm⁻¹ (51% O and 38% Sr) and 1.20 from that at 270 cm⁻¹ (64% O and 24% Mn). The polar vibrations' mean frequency, weighted by what each adds and taken over inverse squares, is 90 cm⁻¹.", "The lowest optical vibration's kinetic energy is 71% O and 23% Sr, and the highest one's 74% C and 26% O.", "The structure's symmetry forbids piezoelectricity.", "For comparison, the crystal was relaxed again and calculated wholly in PBEsol, with a U of 3.9 eV on Mn. Its volume there is 0.5% smaller. Its gap on the k-mesh is then 4.15 eV. That gives a mean electronic permittivity of 2.99 and a static one of 11.6, with the lowest vibration at 70 cm⁻¹. That relaxation, and any run in PBEsol with phonons or Berry phases, count in this record's times, but not in its values."]}, "run_times": {"this_property": ["r²SCAN+U finite-difference Γ-point phonons with their ground state (20 atoms, 40 k-points, spin-polarised): 3.2 min on 16 vCPUs (AMD EPYC).", "r²SCAN+U single point with Berry-phase polarisation, 31 runs (20 atoms, 60 k-points, spin-polarised): 9 to 21 s each on 16 vCPUs (AMD EPYC), summing to 8.4 min.", "HSE06 single point (20 atoms, 18 k-points, spin-polarised): 35 s on 16 vCPUs (AMD EPYC).", "HSE06 DFPT permittivity and Born charges with their ground state (20 atoms, 18 k-points, further k-points of its own for the field's response, spin-polarised): 2.8 min on 32 vCPUs (AMD EPYC).", "PBEsol+U single point (20 atoms, 40 k-points, spin-polarised): 11 s on 4 vCPUs (AMD EPYC).", "PBEsol+U single point (20 atoms, 168 k-points, spin-polarised): 14 s on 16 vCPUs (AMD EPYC).", "PBEsol+U relaxation (20 atoms, 40 k-points, spin-polarised, 5 steps): 11 s on 16 vCPUs (AMD EPYC).", "PBEsol+U single point with band energies, 2 runs (20 atoms, 168 k-points, spin-polarised): 19 s (bands at 51 k-points) and 27 s (bands at 177 k-points) on 16 vCPUs (AMD EPYC).", "PBEsol+U DFPT Γ-point phonons, permittivity and Born charges with their ground state (20 atoms, 40 k-points, further k-points of its own for the field's response, spin-polarised): 52 s on 16 vCPUs (AMD EPYC).", "Together these used 5.3 vCPU-hours."]}}